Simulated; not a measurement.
{"material": "amorphous SiO₂/largely crystalline HfO₂ with an oxide layer of 75% Th and 25% Al", "family": "dipole layers between amorphous silica and largely crystalline hafnia", "design": {"dopant": "Th", "codopant": "Al", "share": 25}, "added_cations_1e14_per_cm2": {"Al": 1.81, "Th": 5.44}, "method": "Learned potentials made this structure. NEP89 quenched the two films, and PET-MAD relaxed them, and then, with every mass set to 25 u, melted the middle of the stack at 5000 K, held it at 3200 K for 4.5 ps, cooled it to 1400 K in 9 ps and then to 100 K, and relaxed it. r²SCAN at 500 eV (PAW, Γ point, dipole correction) then relaxed it for up to 12 steps, towards 0.12 eV/Å. Atoms tagged 0 stayed where the potentials put them, and those tagged 2 moved as one body. The undoped stacks' and crystalline oxides' values were calculated beforehand in the DFT code, with the same PAW files. A threshold shift is the vacuum step of a blank, which is the same stack with a layer of HfO₂, less this stack's.", "check_against_measurements": "This method missed its check: for six elements, differences between mean shifts were 0.32 V off, where 0.25 was allowed and predicting no change gives 0.44. That supports a large change's direction, and not its size. The other quantities are unchecked. Measured with Al alone, in other stacks: +40 mV for each 10¹⁴/cm² (Suarez-Segovia et al., IEEE Electron Device Letters), and +0.12 V for 0.56 nm of its oxide (Zheng et al., IEEE Transactions on Electron Devices, 2022). No measured shift was compared for Th.", "limits": "There is no silicon channel, gate metal or fixed charge, and the layer was put at the interface by hand. The potentials have no explicit long-range electrostatics. PET-MAD's energies favour large dipoles more than r²SCAN's do, so it probably exaggerates differences between layers. The slab's free faces can set its gap. The melt's height is fixed by an assumed volume for each oxide, which the added thickness mostly repeats.", "note": "This is one small glass. Its step scatters from glass to glass by 0.6 to 1.2 V, depending on the layer, so only the mean of many is a prediction. A state's shares are as the DFT code divides it among the atoms, and another division would give other shares.", "zero_of_the_shifts": "The blank only adds HfO₂ to HfO₂, which should shift nothing, yet its vacuum step lies 0.26 ± 0.05 V from that of the stack with no layer, for an unknown cause. So the zero of these shifts is unsure by about that much, and those from the blank were mostly more negative than the measured ones. This layer's mean shift is negative from the blank and positive from the stack with no layer, so the calculation doesn't show which way it moves a threshold.", "threshold_shift_of_all_cells_V": {"mean": -0.252, "standard_error": 0.064, "cells": 127, "mean_from_the_stack_with_no_layer": 0.019}, "r2SCAN": {"vacuum_step_hafnia_less_silica_eV": -2.168, "slab_gap_eV": 4.227, "highest_filled_state_shares": {"Si": 0.01, "O": 0.94, "Hf": 0.03, "Th": 0.02, "Al": 0.0}, "lowest_empty_state_shares": {"Si": 0.0, "O": 0.39, "Hf": 0.6, "Th": 0.0, "Al": 0.0}, "threshold_shift_V": 0.389, "largest_force_left_eV_per_angstrom": 0.065, "dopants": {"Al": {"effective_coordination_number": 4.4, "oxygen_bond_angstrom": 1.795, "share_of_its_oxygens_on_Si": 0.33, "share_of_its_oxygens_on_Hf": 0.56}, "Th": {"effective_coordination_number": 5.53, "oxygen_bond_angstrom": 2.337, "share_of_its_oxygens_on_Si": 0.33, "share_of_its_oxygens_on_Hf": 0.73}}, "Si_O_Si_bridges": 41, "oxygens_on_one_Si": 14, "O_O_bonds": 0}, "structure_from_the_learned_potentials": {"cell_angstrom": [10.5, 10.5, 29.0], "elements": "Si O O Si O O O O O O O O O O Si O O O O Si O Si O Si O O O Si O O Si O Si Si O O O O O Si O O Si Si Si Si Si O O O O O O Si Si O O O Si Si Si Si O O O O O O Si Si O O O O O Hf O O Hf Hf O O O Hf Hf O Hf O Hf O O Hf O O O O O O O O O O Hf Hf O Hf O Hf Hf Hf O O Hf O O O O O O O O Hf O O O O O O Hf O O Hf O Hf Hf O Hf O Hf Hf Hf O O O Th Al Th O O O O O O O O Al O O O O O O O Th Th Th Th", "tags": "01100000110010110111111101010010011001101110101111100110110000110000011012222112121222122211122222122121112111112111221112112121122211112221212211111111111111111111111", "positions_angstrom": [[5.218, 5.362, 7.812], [1.626, 6.385, 11.465], [8.091, 3.94, 9.008], [4.324, 3.213, 5.923], [1.137, 1.319, 5.739], [6.629, 0.207, 5.942], [0.399, 10.289, 7.893], [4.559, 6.758, 7.253], [1.824, 5.397, 9.021], [3.169, 0.473, 10.03], [2.836, 3.386, 5.282], [2.194, 7.564, 6.469], [0.991, 8.052, 9.548], [7.838, 1.337, 8.059], [1.614, 3.76, 8.974], [9.897, 5.976, 9.865], [4.456, 1.588, 6.052], [9.304, 9.339, 9.832], [5.1, 2.112, 18.668], [9.741, 1.546, 11.701], [5.532, 5.304, 9.389], [4.215, 9.972, 9.269], [6.866, 0.685, 14.748], [5.565, 0.926, 13.846], [0.028, 6.51, 5.321], [9.776, 2.527, 13.026], [10.154, 7.907, 7.474], [0.978, 6.485, 9.994], [5.563, 3.87, 5.047], [4.366, 4.037, 7.346], [2.327, 1.579, 10.881], [4.326, 9.26, 6.101], [7.028, 4.199, 5.749], [9.478, 4.733, 8.894], [9.804, 8.188, 12.368], [3.38, 8.829, 8.465], [7.637, 2.713, 5.957], [5.054, 9.187, 10.425], [2.979, 9.193, 16.104], [1.472, 2.885, 6.018], [4.533, 4.151, 11.427], [7.421, 8.828, 11.449], [5.893, 9.13, 11.809], [0.607, 7.782, 6.151], [5.844, 4.154, 10.524], [0.201, 0.11, 6.272], [8.981, 9.208, 11.434], [7.828, 6.621, 13.761], [2.465, 2.986, 10.084], [9.192, 0.116, 12.214], [1.59, 0.296, 14.814], [1.792, 2.91, 7.609], [9.182, 0.542, 5.96], [6.26, 7.081, 14.095], [7.709, 2.385, 9.331], [9.522, 5.233, 7.37], [6.179, 2.664, 9.852], [2.907, 1.848, 12.384], [10.381, 8.952, 8.706], [7.81, 1.194, 6.457], [5.103, 0.162, 6.494], [3.623, 8.076, 7.04], [0.036, 3.566, 9.272], [8.667, 1.932, 10.548], [5.194, 0.178, 8.101], [0.514, 9.245, 5.437], [6.644, 5.122, 7.044], [0.252, 3.848, 5.545], [9.777, 5.136, 5.783], [2.974, 9.89, 14.621], [0.738, 1.268, 11.086], [8.309, 4.967, 5.061], [1.831, 10.39, 18.106], [5.423, 8.507, 22.128], [5.424, 5.788, 21.944], [1.926, 7.043, 23.525], [1.926, 5.789, 21.944], [0.428, 4.126, 16.077], [9.068, 5.634, 19.861], [5.421, 1.787, 23.517], [0.271, 7.012, 20.17], [3.671, 0.494, 23.882], [3.656, 10.278, 20.107], [7.172, 9.625, 22.414], [0.174, 4.38, 22.431], [1.92, 3.262, 22.135], [3.17, 4.299, 17.162], [7.17, 2.934, 23.951], [8.92, 1.787, 23.52], [8.923, 3.266, 22.138], [9.496, 9.656, 18.093], [8.486, 1.161, 15.79], [10.387, 1.772, 19.411], [7.172, 8.189, 23.947], [1.916, 0.539, 21.93], [8.927, 5.793, 21.95], [8.92, 0.54, 21.931], [1.925, 8.509, 22.127], [2.138, 2.682, 18.602], [0.171, 2.934, 23.953], [5.421, 0.536, 21.93], [5.433, 2.56, 13.54], [3.673, 4.377, 22.424], [1.782, 0.964, 19.709], [0.226, 4.472, 20.336], [5.175, 5.851, 19.724], [3.675, 8.191, 23.946], [1.859, 5.824, 19.942], [0.664, 9.738, 16.477], [0.26, 3.203, 17.942], [5.789, 7.32, 18.522], [4.986, 4.753, 17.965], [5.424, 7.041, 23.526], [9.042, 4.27, 18.324], [9.266, 9.699, 15.41], [7.822, 3.115, 15.67], [7.17, 0.493, 23.886], [3.676, 5.746, 23.898], [0.966, 7.931, 17.751], [0.167, 9.799, 20.285], [7.353, 1.892, 19.964], [3.674, 9.626, 22.41], [7.066, 4.917, 20.097], [3.597, 4.644, 20.32], [7.174, 5.746, 23.904], [6.331, 7.941, 15.465], [8.924, 8.512, 22.136], [8.689, 7.361, 18.967], [8.837, 0.488, 19.672], [5.424, 3.261, 22.132], [0.181, 5.746, 23.907], [1.92, 1.787, 23.518], [3.415, 7.091, 19.618], [5.627, 0.588, 19.769], [0.606, 6.269, 16.356], [0.854, 8.113, 15.205], [0.175, 9.627, 22.412], [0.168, 0.492, 23.887], [8.926, 7.044, 23.532], [9.512, 7.765, 14.308], [7.173, 4.38, 22.429], [2.666, 5.893, 15.959], [3.671, 2.935, 23.947], [0.178, 8.19, 23.946], [2.377, 6.57, 13.485], [10.313, 8.366, 19.114], [1.3, 2.674, 14.514], [5.536, 7.919, 12.872], [0.236, 6.05, 14.223], [7.247, 9.787, 20.233], [2.694, 4.237, 13.526], [7.066, 4.459, 11.589], [9.145, 6.989, 16.264], [3.044, 2.901, 15.885], [4.223, 0.412, 14.57], [3.942, 3.259, 12.739], [7.871, 1.06, 17.633], [5.72, 0.096, 12.467], [2.936, 8.763, 13.489], [5.602, 5.587, 14.187], [5.582, 9.912, 18.1], [1.42, 5.118, 18.076], [10.444, 1.604, 16.474], [6.874, 3.209, 18.144], [3.695, 8.784, 18.134], [7.368, 4.23, 13.697], [7.426, 8.431, 17.376]]}, "structure_after_r2SCAN": {"cell_angstrom": [10.5, 10.5, 29.0], "elements": "Si O O Si O O O O O O O O O O Si O O O O Si O Si O Si O O O Si O O Si O Si Si O O O O O Si O O Si Si Si Si Si O O O O O O Si Si O O O Si Si Si Si O O O O O O Si Si O O O O O Hf O O Hf Hf O O O Hf Hf O Hf O Hf O O Hf O O O O O O O O O O Hf Hf O Hf O Hf Hf Hf O O Hf O O O O O O O O Hf O O O O O O Hf O O Hf O Hf Hf O Hf O Hf Hf Hf O O O Th Al Th O O O O O O O O Al O O O O O O O Th Th Th Th", "tags": "01100000110010110111111101010010011001101110101111100110110000110000011012222112121222122211122222122121112111112111221112112121122211112221212211111111111111111111111", "positions_angstrom": [[5.218, 5.362, 7.812], [1.618, 6.302, 11.422], [8.059, 3.931, 8.989], [4.324, 3.213, 5.923], [1.137, 1.319, 5.739], [6.629, 0.207, 5.942], [0.399, 10.289, 7.893], [4.559, 6.758, 7.253], [1.772, 5.388, 8.985], [3.115, 0.45, 9.984], [2.836, 3.386, 5.282], [2.194, 7.564, 6.469], [0.961, 8.052, 9.574], [7.838, 1.337, 8.059], [1.569, 3.755, 8.963], [9.86, 5.959, 9.864], [4.456, 1.588, 6.052], [9.223, 9.332, 9.74], [4.939, 1.909, 18.293], [9.625, 1.441, 11.671], [5.505, 5.314, 9.388], [4.198, 9.975, 9.239], [6.761, 0.456, 14.64], [5.497, 0.777, 13.717], [0.028, 6.51, 5.321], [9.536, 2.373, 13.038], [10.154, 7.907, 7.474], [0.941, 6.468, 9.98], [5.563, 3.87, 5.047], [4.366, 4.037, 7.346], [2.275, 1.538, 10.846], [4.326, 9.26, 6.101], [7.028, 4.199, 5.749], [9.448, 4.722, 8.885], [9.778, 8.046, 12.152], [3.38, 8.829, 8.465], [7.637, 2.713, 5.957], [5.027, 9.112, 10.325], [2.95, 8.906, 15.75], [1.472, 2.885, 6.018], [4.497, 4.076, 11.37], [7.368, 8.672, 11.369], [5.837, 8.992, 11.699], [0.607, 7.782, 6.151], [5.796, 4.114, 10.46], [0.201, 0.11, 6.272], [8.907, 9.098, 11.321], [7.748, 6.466, 13.542], [2.383, 2.963, 10.095], [9.104, -0.01, 12.135], [1.511, 0.098, 14.579], [1.792, 2.91, 7.609], [9.182, 0.542, 5.96], [6.18, 6.876, 13.879], [7.662, 2.384, 9.298], [9.522, 5.233, 7.37], [6.114, 2.639, 9.761], [2.918, 1.747, 12.326], [10.381, 8.952, 8.706], [7.81, 1.194, 6.457], [5.103, 0.162, 6.494], [3.623, 8.076, 7.04], [-0.006, 3.54, 9.257], [8.584, 1.898, 10.536], [5.194, 0.178, 8.101], [0.514, 9.245, 5.437], [6.644, 5.122, 7.044], [0.252, 3.848, 5.545], [9.777, 5.136, 5.783], [2.904, 9.728, 14.338], [0.678, 1.265, 11.165], [8.309, 4.967, 5.061], [1.762, 10.172, 17.76], [5.277, 8.295, 21.762], [5.278, 5.576, 21.577], [1.78, 6.83, 23.159], [1.779, 5.577, 21.577], [0.299, 3.893, 15.824], [8.914, 5.439, 19.52], [5.275, 1.575, 23.15], [0.096, 6.819, 19.91], [3.525, 0.282, 23.515], [3.533, 10.055, 19.77], [7.026, 9.412, 22.047], [0.027, 4.168, 22.065], [1.774, 3.05, 21.768], [3.094, 3.986, 17.035], [7.023, 2.722, 23.585], [8.774, 1.575, 23.153], [8.776, 3.053, 21.772], [9.438, 9.426, 17.752], [8.471, 0.953, 15.492], [10.275, 1.555, 19.129], [7.026, 7.976, 23.581], [1.77, 0.326, 21.564], [8.78, 5.581, 21.583], [8.773, 0.328, 21.564], [1.778, 8.297, 21.761], [2.023, 2.454, 18.314], [0.024, 2.721, 23.586], [5.275, 0.324, 21.563], [5.426, 2.413, 13.427], [3.526, 4.165, 22.057], [1.666, 0.723, 19.371], [0.083, 4.272, 19.976], [5.054, 5.661, 19.387], [3.528, 7.978, 23.58], [1.713, 5.716, 19.594], [0.57, 9.514, 16.188], [0.124, 3.019, 17.709], [5.652, 7.135, 18.196], [4.944, 4.556, 17.646], [5.277, 6.828, 23.16], [8.882, 4.07, 17.996], [9.198, 9.484, 15.101], [7.706, 2.898, 15.5], [7.023, 0.28, 23.52], [3.53, 5.533, 23.532], [0.923, 7.678, 17.529], [0.041, 9.582, 19.939], [7.204, 1.688, 19.603], [3.527, 9.413, 22.043], [6.931, 4.708, 19.769], [3.436, 4.449, 19.923], [7.028, 5.534, 23.537], [6.194, 7.733, 15.244], [8.778, 8.299, 21.769], [8.555, 7.181, 18.669], [8.71, 0.286, 19.308], [5.277, 3.049, 21.766], [0.035, 5.534, 23.54], [1.773, 1.575, 23.152], [3.313, 6.916, 19.356], [5.496, 0.402, 19.398], [0.526, 6.02, 16.105], [0.807, 7.879, 14.971], [0.028, 9.415, 22.045], [0.022, 0.28, 23.52], [8.78, 6.832, 23.166], [9.481, 7.519, 14.048], [7.026, 4.167, 22.062], [2.6, 5.654, 15.815], [3.524, 2.722, 23.581], [0.031, 7.978, 23.579], [2.451, 6.437, 13.403], [10.189, 8.143, 18.804], [1.256, 2.492, 14.3], [5.432, 7.736, 12.688], [0.19, 5.828, 13.996], [7.127, 9.575, 19.867], [2.633, 4.107, 13.394], [7.05, 4.382, 11.476], [9.075, 6.784, 16.017], [2.993, 2.697, 15.665], [4.127, 0.28, 14.391], [3.942, 3.169, 12.681], [7.835, 0.823, 17.336], [5.693, -0.034, 12.34], [2.865, 8.676, 13.145], [5.531, 5.391, 13.995], [5.463, 9.72, 17.755], [1.283, 4.866, 17.812], [10.384, 1.395, 16.216], [6.761, 3.007, 17.779], [3.592, 8.547, 17.802], [7.404, 4.053, 13.54], [7.317, 8.279, 17.09]]}, "run_times": ["melt and quench of 2 cells with the learned potential PET-MAD, 64 runs (167 atoms): 3,600 to 5,682 s each on 4 vCPUs (AMD EPYC).", "r²SCAN relaxation, 127 runs (167 atoms): 162 to 1,112 s each on 16 vCPUs (AMD EPYC, Intel Xeon).", "HSE06 single point, 4 runs (167 atoms): 688 to 862 s each on 16 vCPUs (AMD EPYC, Intel Xeon)."]}